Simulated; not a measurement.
{"property": "core-level binding energies and their shifts (XPS)", "surface": "bare RuAl(110)", "species": "MgCp2 (bis(cyclopentadienyl)magnesium), after a reaction on the surface. It is split into C5H5Mg (bonded to the surface's Al and Ru) and C5H5 (bonded to the surface's Ru). Within the adsorbate 5 Mg–C bonds opened.", "structure_from": "r²SCAN+rVV10 in our DFT code relaxed it, after a search with a learned potential. That search was for the whole adsorbate and met this product on the way, so other products may lie lower, and the barrier to it wasn't calculated. In that functional it lies at -2.87 eV from the clean slab and the free adsorbate.", "series": ["Core levels of the products of the adsorption of the compounds MCp2 on bare RuAl(110), changing the central atom M", "Core levels of the products of the adsorption of MgCp2 on bare silicides and aluminides, changing the compound"], "slab": "The slab was cut from the bulk crystal, with 4 atomic layers. The lowest 2 are held at the bulk's places. Here its cell has 32 Ru, 32 Al, Mg, 10 C and 10 H in all, on 1.00 nm², which makes 1.00 of the added species per nm².", "definition": "A binding energy is the energy that takes one electron out of that atom's core shell, with the other electrons relaxed and the nuclei held, as in the main line of an X-ray photoelectron spectrum (XPS). It counts from the Fermi level. For a shift from a gas, the clean face's work function is added. A shift is this line less the other, so that a positive one is a higher binding energy. Its initial-state part is the change in the depth of the shell's Kohn–Sham level without a hole, and its final-state part is the rest, which is negative where the hole is better screened. Satellites, multiplets and vibrations are left out.", "method": "Plane-wave PAW DFT in VASP 6.6.1, in r²SCAN, RPBE and PBEsol, all on that one structure, with a cutoff of 450 eV, real-space projectors, Gaussian smearing of 0.15 eV, a Γ-centred 3×3 mesh, and the Coulomb kernel cut off across the vacuum. The PAW files are Ru, Al_GW, Mg_GW, C and H. Each energy is the difference of two self-consistent total energies, with and without the hole (ΔSCF). The hole is spherical and has no spin, and the rest of the core is frozen. The runs have no spin. The electron goes to the Fermi level. Our own classical correction, for a charge and its mirror image with the calculated dipole, takes out the repulsion of the hole's periodic images. Charges are Bader's, from critic2, and count the hole's own. They're only a rough guide to a shift, since a hole makes its atom's basin swell, and the border between two atoms of one element moves easily. So a species' gain of Bader electrons overstates what the hole draws from the slab, most of all where its atom is bonded to the surface. A bond here is a distance within about 0.4 Å of the sum of two covalent radii.", "scale": "The calculation gives only differences, so each functional is made to match one measured line of each element, which no shift depends on: Mg 2p3/2 at 49.5 eV from the Fermi level in magnesium (as given by the X-Ray Data Booklet); C 1s at 290.84 eV in CH4 gas (as given by Wang and Chong, 2025); Ru 3d5/2 at 280 eV from the Fermi level in ruthenium (as given by the X-Ray Data Booklet); Al 2p3/2 at 72.7 eV from the Fermi level in aluminium (as given by Preobrajenski et al., 2021).", "known_errors": "Our lab check was on faces of metals, clean and with atoms or small molecules. r²SCAN missed 19 measured shifts of the substrate's own top atoms by 0.07 eV on average, or 20% of their mean size (RPBE by 0.06 eV and PBEsol by 0.06 eV), and by 0.1 at most, and had the right sign in 15 of the 15 of 0.2 eV or more. It missed 34 binding energies by 0.20 eV on average, or 0.05% (RPBE by 0.26 eV and PBEsol by 0.27 eV), and by 0.7 at most. In a change of those from one species or surface to another it missed by 0.29 eV, or 23% of the changes' mean size. That met our own marks. It had no case like this one, with such a species on this sort of substrate, so these values' errors may be larger. The scale of Mg, Ru and Al is set in a metallic crystal, and carries over to other materials less well. On such scales r²SCAN's binding energies of gases were off from measurements by -0.1 to +0.1 eV for Sn, -1.2 to -0.3 eV for Ti, -1.1 to -0.3 eV for Cr, +0.3 to +0.4 eV for Fe and +0.2 to +0.9 eV for Co (at most 0.3%), and no other element was tested. A distance between such a line and another element's has that error too, and shifts between like compounds should be surer. On the molecules by which we chose the PAW files, r²SCAN's shifts differed on average from those of all-electron PySCF, whose whole core relaxes, by 0.29 eV for Mg (12%; 4 molecules; 0.07 eV in the final-state part alone), 0.05 eV for C (1%; 10 molecules; 0.03 eV in the final-state part alone), 0.34 eV for Ru (5%; 3 molecules; 0.07 eV in the final-state part alone) and 0.15 eV for Al (6%; 6 molecules; 0.09 eV in the final-state part alone). In tests on Al, Cu or Ru, a line moved by 0.02 eV on average and 0.07 at most with the holes twice as far apart, at the same coverage (6 holes, in PBEsol); by 0.01 eV on average and 0.02 at most with a finer k-mesh (6 holes, in PBEsol); by 0.04 eV on average and 0.14 at most with a cutoff of 600 eV and exact projectors (6 holes, in r²SCAN). At the top of a tall species the holes' distance moved one by 0.11 eV. No thicker slab of a metal was tested. No shift of a surface species from a free molecule was checked against measurements, and such a one also has the error of the face's vacuum level. The lines are for this coverage, and include the field of the species in the other cells. In three PBEsol tests outside metals, a quarter of the coverage moved a line by 0.14 to 0.37 eV, or 14 to 27% of the species' change to the vacuum level. A line also depends on its structure: bonds 0.02 Å shorter moved one molecule's Hf 4f by 0.22 eV.", "substrate": {"about": "Its own lines are of a hole in a supercell of 128 atoms of the bulk crystal, at the slab's calculated lattice. The scales' crystals have lattices of their own, so even a pure metal's line can differ a little from the one that sets its scale.", "binding_energy_eV": {"Ru 3d5/2": {"r²SCAN": 278.67, "RPBE": 278.71, "PBEsol": 278.68}, "Al 2p3/2": {"r²SCAN": 71.62, "RPBE": 71.71, "PBEsol": 71.67}}, "clean_face's_work_function_eV": {"r²SCAN": 4.75, "RPBE": 4.58, "PBEsol": 4.8}, "work_function_with_the_species_in_r²SCAN_eV": 4.33}, "lines": [{"line": "Mg 2p3/2", "atom": "Mg1", "which_is": "Mg in C5H5Mg, bonded to 5 C, and to 2 Ru and Al of the surface", "atoms_like_it_with_itself": 1, "bond_lengths_ang": {"C": [2.33, 2.33, 2.35, 2.35, 2.36], "surface Ru": [2.64, 2.94], "surface Al": [2.96]}, "height_over_the_clean_face's_outermost_heavy_atom_ang": 2.3, "binding_energy_eV": {"r²SCAN": 49.57, "RPBE": 49.57, "PBEsol": 49.48}, "shifts": [{"from": "free MgCp2's Mg bonded to 10 C", "eV": {"r²SCAN": -2.35, "RPBE": -2.38, "PBEsol": -2.22}, "initial-state_part_in_r²SCAN_eV": 0.27, "final-state_part_in_r²SCAN_eV": -2.62}], "in_r²SCAN": {"bader_charge_without_and_with_the_hole_e": [1.51, 1.21], "species'_gain_of_bader_electrons_with_the_hole": 1.25, "correction_for_the_hole's_images_already_included_eV": -0.03}}, {"line": "C 1s", "atom": "C2", "which_is": "C in C5H5, bonded to H and 2 C, and to Ru of the surface", "atoms_like_it_with_itself": 5, "bond_lengths_ang": {"H": [1.08], "C": [1.43, 1.44], "surface Ru": [2.12]}, "height_over_the_clean_face's_outermost_heavy_atom_ang": 2.3, "binding_energy_eV": {"r²SCAN": 284.33, "RPBE": 284.34, "PBEsol": 284.43}, "shifts": [{"from": "free MgCp2's C bonded to H, 2 C and Mg", "eV": {"r²SCAN": -0.9, "RPBE": -0.97, "PBEsol": -0.85}, "initial-state_part_in_r²SCAN_eV": 1.65, "final-state_part_in_r²SCAN_eV": -2.55}], "in_r²SCAN": {"bader_charge_without_and_with_the_hole_e": [-0.11, -1.22], "species'_gain_of_bader_electrons_with_the_hole": 0.83, "range_of_the_like_atoms'_initial-state_shifts_from_this_one_eV": [-0.08, 0.24], "correction_for_the_hole's_images_already_included_eV": -0.01}}, {"line": "C 1s", "atom": "C3", "which_is": "C in C5H5Mg, bonded to H, 2 C and Mg", "atoms_like_it_with_itself": 5, "bond_lengths_ang": {"H": [1.08], "C": [1.42, 1.42], "Mg": [2.35]}, "height_over_the_clean_face's_outermost_heavy_atom_ang": 4.0, "doubt": "The hole draws much of an electron from the slab, although it lies over 4 Å above the surface. That state may be weak in a spectrum, whose main line would then lie higher.", "binding_energy_eV": {"r²SCAN": 284.26, "RPBE": 284.26, "PBEsol": 284.31}, "shifts": [{"from": "free MgCp2's C bonded to H, 2 C and Mg", "eV": {"r²SCAN": -0.97, "RPBE": -1.05, "PBEsol": -0.98}, "initial-state_part_in_r²SCAN_eV": 0.69, "final-state_part_in_r²SCAN_eV": -1.66}], "in_r²SCAN": {"bader_charge_without_and_with_the_hole_e": [-0.24, -1.29], "species'_gain_of_bader_electrons_with_the_hole": 0.55, "range_of_the_like_atoms'_initial-state_shifts_from_this_one_eV": [-0.05, 0.02], "correction_for_the_hole's_images_already_included_eV": -0.18}}, {"line": "Ru 3d5/2", "atom": "Ru4", "which_is": "surface Ru bonded to 6 Al and 4 Ru, and to 3 C of the species", "atoms_like_it_with_itself": 1, "bond_lengths_ang": {"Al": [2.58, 2.6, 2.6, 2.65, 2.69, 2.7], "Ru": [2.96, 3.03, 3.07, 3.1], "species C": [2.12, 2.31, 2.34]}, "height_over_the_clean_face's_outermost_heavy_atom_ang": 0.2, "binding_energy_eV": {"r²SCAN": 279.31, "RPBE": 279.32, "PBEsol": 279.29}, "shifts": [{"from": "the substrate's own line", "eV": {"r²SCAN": 0.64, "RPBE": 0.62, "PBEsol": 0.6}, "initial-state_part_in_r²SCAN_eV": 0.53, "final-state_part_in_r²SCAN_eV": 0.11}], "in_r²SCAN": {"bader_charge_without_and_with_the_hole_e": [-1.23, -1.2], "correction_for_the_hole's_images_already_included_eV": 0.0}}, {"line": "Al 2p3/2", "atom": "Al5", "which_is": "surface Al bonded to 6 Ru and 4 Al, and to Mg of the species", "atoms_like_it_with_itself": 1, "bond_lengths_ang": {"Ru": [2.54, 2.55, 2.56, 2.58, 2.58, 2.59], "Al": [2.92, 2.95, 2.95, 2.98], "species Mg": [2.96]}, "height_over_the_clean_face's_outermost_heavy_atom_ang": -0.1, "binding_energy_eV": {"r²SCAN": 71.67, "RPBE": 71.77, "PBEsol": 71.77}, "shifts": [{"from": "the substrate's own line", "eV": {"r²SCAN": 0.05, "RPBE": 0.07, "PBEsol": 0.1}, "initial-state_part_in_r²SCAN_eV": 0.24, "final-state_part_in_r²SCAN_eV": -0.19}], "in_r²SCAN": {"bader_charge_without_and_with_the_hole_e": [1.64, 0.16], "correction_for_the_hole's_images_already_included_eV": 0.0}}, {"line": "Ru 3d5/2", "atom": "Ru6", "which_is": "surface Ru bonded to 6 Al and 4 Ru, and to 2 C of the species", "atoms_like_it_with_itself": 1, "bond_lengths_ang": {"Al": [2.58, 2.58, 2.59, 2.6, 2.65, 2.73], "Ru": [2.95, 2.96, 3.1, 3.1], "species C": [2.19, 2.21]}, "height_over_the_clean_face's_outermost_heavy_atom_ang": 0.2, "binding_energy_eV": {"r²SCAN": 278.98, "RPBE": 279.01, "PBEsol": 278.98}, "shifts": [{"from": "the substrate's own line", "eV": {"r²SCAN": 0.32, "RPBE": 0.3, "PBEsol": 0.29}, "initial-state_part_in_r²SCAN_eV": 0.26, "final-state_part_in_r²SCAN_eV": 0.06}], "in_r²SCAN": {"bader_charge_without_and_with_the_hole_e": [-1.39, -1.31], "correction_for_the_hole's_images_already_included_eV": 0.0}}, {"line": "Ru 3d5/2", "atom": "Ru7", "which_is": "surface Ru bonded to 6 Al and 4 Ru, and to Mg of the species", "atoms_like_it_with_itself": 2, "bond_lengths_ang": {"Al": [2.54, 2.58, 2.58, 2.59, 2.6, 2.61], "Ru": [2.95, 2.98, 3.0, 3.01], "species Mg": [2.94]}, "height_over_the_clean_face's_outermost_heavy_atom_ang": 0.0, "binding_energy_eV": {"r²SCAN": 278.53, "RPBE": 278.56, "PBEsol": 278.55}, "shifts": [{"from": "the substrate's own line", "eV": {"r²SCAN": -0.14, "RPBE": -0.15, "PBEsol": -0.13}, "initial-state_part_in_r²SCAN_eV": -0.01, "final-state_part_in_r²SCAN_eV": -0.13}], "in_r²SCAN": {"bader_charge_without_and_with_the_hole_e": [-1.94, -1.73], "correction_for_the_hole's_images_already_included_eV": 0.0}}], "agreement_of_the_functionals": {"shifts_whose_sign_they_agree_on": 6, "shifts_whose_sign_they_disagree_on": 0, "other_shifts_within_0.1_eV_of_zero_in_one_or_more": 1, "their_mean_span": "0.07 eV, or 9% of the shifts' mean size"}, "clean_face's_top_atoms'_binding_energies_in_r²SCAN_eV": ["Ru bonded to 6 Al and 4 Ru, 0.0 Å deep: 278.53", "Al bonded to 6 Ru and 4 Al, 0.0 Å deep: 71.71", "Al bonded to 8 Ru and 6 Al, 2.1 Å deep: 71.68", "Ru bonded to 8 Al and 6 Ru, 2.1 Å deep: 278.81"], "structure": {"about": "In Å, with z along the outward normal. The atoms with lines are numbered, and the rest of the species and the slab's nearest atoms follow.", "cell_ang": [[11.907, 0.0, 0.0], [-5.954, 8.42, 0.0], [0.0, 0.0, 22.0]], "atoms": ["Mg1 0.00 0.00 0.00", "C2 1.90 -4.71 0.01", "C3 1.56 -0.25 1.74", "Ru4 1.79 -4.60 -2.10", "Al5 0.33 1.77 -2.35", "Ru6 -1.16 -4.58 -2.12", "Ru7 1.82 -0.33 -2.28", "C 1.06 -5.84 -0.26", "C -0.38 -5.42 -0.22", "C -0.37 -3.98 -0.17", "C 1.07 -3.56 -0.17", "H 2.89 -4.73 0.46", "H 1.36 -6.86 0.01", "H -1.10 -6.01 0.33", "H -1.09 -3.42 0.41", "H 1.39 -2.58 0.15", "C 0.34 -0.86 2.14", "C 1.33 1.14 1.59", "C -0.03 1.39 1.89", "C -0.64 0.16 2.24", "H 0.20 -1.91 2.37", "H 2.51 -0.75 1.60", "H 2.06 1.87 1.29", "H -0.51 2.36 1.88", "H -1.67 0.02 2.54", "Al 0.29 -6.71 -2.36", "Ru 1.81 1.76 -4.41", "Al 0.30 -2.43 -2.31", "Al 3.31 1.73 -2.32", "Ru -1.13 3.86 -2.28", "Ru -1.16 1.76 -4.42", "Al 3.28 -0.37 -4.41", "Ru 1.85 3.85 -2.34", "Al 3.33 -6.66 -2.35", "Al -2.62 -2.46 -2.27", "Al 0.34 -0.35 -4.40", "Ru -1.19 -0.32 -2.33", "Al 3.29 -2.49 -2.33", "Al 0.30 -4.58 -4.33", "Al 3.28 -4.57 -4.36", "Al -2.63 -4.57 -4.41", "Al 0.32 3.86 -4.40", "Ru 4.78 -0.40 -2.33", "Ru 1.79 -2.49 -4.36", "Ru 1.80 -6.67 -4.37", "Ru -4.12 -0.39 -2.32", "Ru -1.17 -6.69 -4.40", "Ru -1.17 -2.46 -4.39"]}, "run_times": ["the ground state of a slab in VASP, in PBEsol and then RPBE and then r²SCAN (85 atoms): 1,167 s on 16 vCPUs (AMD EPYC).", "a core hole of a slab in VASP, in PBEsol and then RPBE and then r²SCAN, 7 runs (85 atoms): 959 to 1,540 s each on 16 vCPUs (AMD EPYC, Intel Xeon)."]}